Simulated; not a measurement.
{"formula": "BaAgSnTe3", "space_group": "P2_1/m", "property": "orbital make-up of the electronic states", "method": {"name": "r²SCAN+rVV10, with Löwdin's projections of the states", "program": "our DFT code", "known_error": "In our tests on 61 crystals, our DFT code and VASP agreed within 0.05 eV on a centre and 1 point on a share nine times in ten, but another choice of orbitals often changes a share by 10 to 60% of itself, and typically moves a centre by 0.1 eV, or by 0.3 for an early metal's d and 0.7 for a metal's p."}, "notes": ["Our DFT code projects the states on free atoms' orbitals, made orthogonal by Löwdin's method, and our own script averages over energy, so counts and shares are approximate.", "A shell's centre is the mean energy of the middle 80% of its filled states, over all its element's atoms, and its marks are the means around their 10% and 90% points. Its count includes its share of the bonds, so a formally empty shell has one too.", "Energies are from the Fermi level, and states are counted down to −12 eV, or −17 for Ba 5p, Sn 5s, Sn 5p, Te 5s and Te 5p. A shell may have gaps between its marks, so its centre is a mean and needn't be a level. Weight in a distant band can pull a mark far out, and the centre too.", "Densities of states are of both spins, and are converged to about 5%, except beside narrow peaks and in dips. Those at the Fermi level are averaged over about 0.1 eV, so beside a steep edge they take in its tail.", "The rest of the states lies in shells that aren't named, such as most elements' outer s, or in no orbital, as between the atoms. Most metals' empty p shells aren't projected on, so their neighbours' counts and shares take in part of that weight.", "The empty d shell of Ba is projected on for the shares, and not for the counts.", "The d shell of Ba is wide enough to take in part of the neighbours' states, so its weight at the Fermi level can be too high.", "These states are calculated without spin–orbit coupling, which would split Ba 5p, Sn 5p and Te 5p."], "structure": {"cell": {"a": 9.136, "b": 4.545, "c": 9.788, "beta": 104.85}, "sites": [["Ag", "2e", 0.0689, 0.25, 0.08], ["Ba", "2e", 0.1867, 0.25, 0.7541], ["Sn", "2e", 0.6633, 0.25, 0.6395], ["Te", "2e", 0.1135, 0.25, 0.3795], ["Te", "2e", 0.5544, 0.25, 0.3238], ["Te", "2e", 0.7492, 0.25, 0.9604]], "relaxed_in": "r²SCAN+rVV10", "starting_structure": "a calculated one from the Alexandria database"}, "values": {"filled_shells": {"Ag 4d": {"electrons_per_atom": 9.9, "centre_eV": -4.28, "lower_mark_eV": -5.0, "upper_mark_eV": -2.7}, "Ba 5p": {"electrons_per_atom": 6.0, "centre_eV": -13.53, "lower_mark_eV": -13.7, "upper_mark_eV": -12.9}, "Sn 5s": {"electrons_per_atom": 1.7, "centre_eV": -6.46, "lower_mark_eV": -10.4, "upper_mark_eV": -0.7}, "Sn 5p": {"electrons_per_atom": 2.0, "centre_eV": null, "lower_mark_eV": null, "upper_mark_eV": -1.9}, "Te 5s": {"electrons_per_atom": 1.8, "centre_eV": -10.91, "lower_mark_eV": -11.7, "upper_mark_eV": -8.0}, "Te 5p": {"electrons_per_atom": 4.7, "centre_eV": -2.24, "lower_mark_eV": -4.9, "upper_mark_eV": -0.7}}, "states_at_the_fermi_level_per_eV_per_atom": 0.41, "mean_states_per_eV_per_atom_in_ranges_from_the_fermi_level": {"−1.5 to 0 eV": 0.7, "−0.3 to 0 eV": 0.51, "0 to 0.3 eV": 0.43, "0 to 1.5 eV": 0.11}, "shares_at_the_fermi_level_percent": {"Te 5p": 62, "Sn 5s": 20, "Ba 5d": 8, "Ag 4d": 3, "Sn 5p": 1, "Te 5s": 1, "the rest": 4}, "states_at_the_fermi_level_per_eV_per_atom_of_its_element": {"Ag 4d": 0.076, "Ba 5d": 0.2, "Sn 5s": 0.5, "Sn 5p": 0.029, "Te 5s": 0.007, "Te 5p": 0.51}}, "ground_state": {"method": "r²SCAN+rVV10", "program": "our DFT code", "energy_above_hull_meV_per_atom": 56, "magnetic_order": "none"}, "notes_on_the_results": {"notes": ["Part of Sn 5p lies far down, among the s bands, which pull its lower mark down to −11.0 eV, and can pull its centre too, which comes out at −4.27 eV, so neither is given as a value.", "Within 1.5 eV of the Fermi level the density of states, per eV and atom and averaged over about 0.1 eV, is highest (1.11) at −1.20 eV. It stays above half of that from −2.18 to −0.73 eV, which reaches beyond those 1.5 eV. Unaveraged, it is under 0.002, as in a gap or a very light band, from about +0.48 to +1.63 eV."]}, "run_times": {"this_property": ["Our DFT code, r²SCAN+rVV10 single point with density of states, 2 runs (12 atoms, 128 k-points, 840-point k-mesh for the density of states): 80 to 98 s each on 16 vCPUs (Intel Xeon).", "Of these, the runs added for the analysis of the shells (methods run: r²SCAN+rVV10) used 21 vCPU-minutes.", "Of these, the runs added for the analysis of the Fermi level (methods run: r²SCAN+rVV10) used 26 vCPU-minutes.", "A calculation may also rest on runs that weren't added for it."]}}